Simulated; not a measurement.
{"formula": "Sc4MgRhCu2", "space_group": "R-3m", "property": "Bader charges", "method": {"name": "r²SCAN, with Bader's analysis of the density", "program": "our DFT code", "known_error": "In our tests on over 100 crystals, our DFT code's and VASP's mean charges of an element differed by 0.01 e in the median, and by about 0.3 e at most, in perchlorates, where our DFT code's match a calculation with all the electrons."}, "notes": ["Sites are numbered by element in the order of the structure's list, and are given only where an element's atoms differ by 0.05 e or more.", "A Bader charge is not an oxidation state: in a salt it's usually smaller, and in an alloy it also counts how the atoms share the space.", "Our own script averages the atoms' charges, and gives any maximum of the density on a bond between two like atoms of a non-metal or metalloid to those atoms.", "Electrons between the atoms, as in an electride, count as an atom's unless the density has a maximum there."], "values": {"mean_charges_e": {"Sc": 1.4, "Mg": 1.02, "Rh": -2.3, "Cu": -2.17}, "charges_of_unlike_sites_e": {"Sc1": 1.45, "Sc2": 1.36}, "mean_basin_volumes_Å3": {"Sc": 12.4, "Mg": 9.8, "Rh": 28.8, "Cu": 28.9}}, "structure": {"cell": {"a": 4.677, "c": 23.1}, "sites": [["Sc", "6c", 0, 0, 0.1323], ["Sc", "6c", 0, 0, 0.3849], ["Mg", "3a", 0, 0, 0], ["Rh", "3b", 0, 0, 0.5], ["Cu", "6c", 0, 0, 0.2591]], "relaxed_in": "r²SCAN", "starting_structure": "a calculated one from the Alexandria database"}, "ground_state": {"method": "r²SCAN", "program": "our DFT code", "energy_above_hull_meV_per_atom": 37, "magnetic_order": "none"}, "run_times": {"this_property": ["Our DFT code, r²SCAN single point with Bader charges (8 atoms, 784 k-points): 45 s on 4 vCPUs (AMD EPYC)."]}}